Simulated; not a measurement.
{"formula": "SrZnGa3", "space_group": "I4mm", "property": "relaxed structure and formation energy", "method": {"name": "r²SCAN", "program": "dft", "known_error": "On alloys and other crystals with few anions or none in our tests, it missed measured formation enthalpies by 0.05 eV per atom and volumes by 1.5% on average. Its competing phases and elements may have used any of our builds. Put on one zero, their energies agreed within 0.13 meV per atom in nine of ten, but about one magnetic run in fifty ended in another state."}, "notes": ["A learned potential took the relaxation's first steps, and DFT finished it. No distortion of lower symmetry was looked for, except any that an order of spins or orbitals brings, so the crystal may be unstable against one.", "The hull is built from a list of measured and predicted phases of these elements, in the same method. Most of those were relaxed by a learned potential and then loosely by DFT, which in a few left the potential's cell as it was.", "The states at the Fermi level are averaged over about 0.1 eV.", "A label such as Ga1 counts that element's sites, in the structure's order.", "The formation energy is relative to fcc Sr (ferromagnetic in r²SCAN, unlike the real metal; the moments lower that metal by about 8 meV per Sr atom), hcp Zn and α-Ga.", "Our list of phases has no other structure of this formula, so none was compared."], "structure": {"cell": {"a": 4.304, "c": 11.014}, "sites": [["Sr", "2a", 0, 0, 0], ["Zn", "2a", 0, 0, 0.3853], ["Ga", "2a", 0, 0, 0.6142], ["Ga", "4b", 0, 0.5, 0.2534]], "relaxed_in": "r²SCAN", "before_relaxation": {"source": "a guess, made by putting other elements into another crystal's structure, and relaxing or resizing it with learned potentials", "space_group": "I4mm", "cell": {"a": 4.309, "c": 10.919}, "sites": [["Sr", "2a", 0, 0, 0], ["Zn", "2a", 0, 0, 0.3843], ["Ga", "2a", 0, 0, 0.6142], ["Ga", "4b", 0, 0.5, 0.2524]]}}, "values": {"formation_energy_eV_per_atom": -0.448, "energy_above_hull_meV_per_atom": 4, "cohesive_energy_eV_per_atom": 2.81, "band_gap_eV": 0.0, "states_at_fermi_level_per_eV_per_atom": 0.3, "unenhanced_sommerfeld_coefficient_mJ_per_K2_per_mol_of_atoms": 0.7, "density_g_per_cm3": 5.89, "volume_Å3_per_atom": 20.41, "magnetic_order": "none", "dimensions_of_bonding": 3, "is_polar": true, "nearest_neighbours_Å": {"Zn–Ga": 2.52, "Sr–Ga": 3.29}, "neighbours": {"Sr": "12 Ga (4 at 3.29, 4 at 3.47 and 4 at 3.52 Å) and 4 Zn at 3.30 Å", "Zn": "5 Ga (1 at 2.52 and 4 at 2.60 Å) and 4 Sr at 3.30 Å", "Ga1": "1 Zn at 2.52 Å, 4 Ga at 2.64 Å and 4 Sr at 3.29 Å", "Ga2": "2 Zn at 2.60 Å, 6 Ga (2 at 2.64 and 4 at 3.04 Å) and 4 Sr (2 at 3.47 and 2 at 3.52 Å) [distorted cuboctahedron]"}, "lowest_mixture_of_other_formulas": [{"formula": "Sr2ZnGa7", "space_group": "P-4m2", "share_of_atoms": 0.667, "formation_energy_eV_per_atom": -0.468, "structure_is_from": "Alexandria"}, {"formula": "SrZn2Ga2", "space_group": "I4/mmm", "share_of_atoms": 0.333, "formation_energy_eV_per_atom": -0.419, "structure_is_by_analogy": true}], "energy_above_that_mixture_meV_per_atom": 4}, "notes_on_the_results": {"notes": ["The relaxed crystal is itself among the listed phases, one built by analogy with a form of SrZnIn₃.", "No moments survive from a start with parallel spins."]}, "run_times": {"relaxation_and_ground_state": ["The learned potential PET-MAD, first guess at the structure, which DFT may not use (5 atoms): 16 s on 4 vCPUs (AMD EPYC).", "r²SCAN single point, 4 runs (5 atoms): from 8 s (400 k-points, spin-polarised, light settings) to 13 s (864 k-points) on 4 vCPUs (AMD EPYC), summing to 39 s.", "r²SCAN relaxation, 2 runs (5 atoms): 15 s (864 k-points, 4 steps) and 16 s (400 k-points, 6 steps) on 4 vCPUs (AMD EPYC).", "r²SCAN single point with band energies (5 atoms, 512 k-points, bands at 199 k-points): 21 s on 4 vCPUs (AMD EPYC).", "Together these used 7.1 vCPU-minutes."]}}